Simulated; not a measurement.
{"formula": "Y3ZrIr4", "space_group": "P4/mmm", "property": "relaxed structure and formation energy", "method": {"name": "r²SCAN", "program": "our DFT code", "known_error": "On alloys and other crystals with few anions or none in our tests, it missed measured formation enthalpies by 0.05 eV per atom and volumes by 1.5% on average. Its competing phases and elements may have used any of our builds. Put on one zero, their energies agreed within 0.13 meV per atom in nine of ten, but about one magnetic run in fifty ended in another state."}, "notes": ["A learned potential took the relaxation's first steps, and DFT finished it. No distortion of lower symmetry was looked for, except any that an order of spins or orbitals brings, so the crystal may be unstable against one.", "The values with spin–orbit coupling rest on a further run, with no atom moved. All the others leave it out. In our tests on six compounds, our DFT code and VASP differed by 0.01 eV per atom on average in the coupling's effect on the formation energy.", "The hull is built from a list of measured and predicted phases of these elements, in the same method. Most of those were relaxed by a learned potential and then loosely by DFT, which in a few left the potential's cell as it was.", "In our tests the cohesive energies of 22 transition metals missed by 0.4 eV per atom on average, and a compound carries its elements' errors in proportion.", "The states at the Fermi level are averaged over about 0.1 eV.", "A label such as Y1 counts that element's sites, in the structure's order.", "The formation energy is relative to hcp Y (ferromagnetic in r²SCAN, unlike the real metal; the moments lower that metal by about 40 meV per Y atom), ω-Zr (lower in r²SCAN than its usual form) and fcc Ir.", "Our list of phases has no other structure of this formula, so none was compared."], "values": {"formation_energy_eV_per_atom": -0.883, "energy_above_hull_meV_per_atom": 24, "cohesive_energy_eV_per_atom": 6.7, "band_gap_eV": 0.0, "states_at_fermi_level_per_eV_per_atom": 0.41, "unenhanced_sommerfeld_coefficient_mJ_per_K2_per_mol_of_atoms": 0.98, "density_g_per_cm3": 12.02, "volume_Å3_per_atom": 19.46, "magnetic_order": "none", "formation_energy_with_spin_orbit_eV_per_atom": -0.862, "band_gap_with_spin_orbit_eV": 0.0, "states_at_fermi_level_with_spin_orbit_per_eV_per_atom": 0.43, "dimensions_of_bonding": 3, "is_polar": false, "nearest_neighbours_Å": {"Zr–Ir": 2.81, "Y–Ir": 2.93}, "neighbours": {"Y1": "8 Ir at 2.97 Å and 6 Y (4 at 3.32 and 2 at 3.57 Å)", "Y2": "8 Ir (4 at 2.93 and 4 at 3.05 Å), 5 Y (4 at 3.32 and 1 at 3.57 Å) and 1 Zr at 3.50 Å", "Zr": "8 Ir at 2.81 Å, 4 Zr at 3.32 Å and 2 Y at 3.50 Å", "Ir1": "8 Y (4 at 2.93 and 4 at 2.97 Å) and 4 Ir at 3.32 Å", "Ir2": "4 Zr at 2.81 Å, 4 Y at 3.05 Å and 5 Ir (1 at 3.10 and 4 at 3.32 Å)"}, "lowest_mixture_of_other_formulas": [{"formula": "Y2ZrIr3", "space_group": "P6_3/mmc", "share_of_atoms": 0.75, "formation_energy_eV_per_atom": -0.922, "structure_is_by_analogy": true}, {"formula": "Y4Ir3", "space_group": "R-3m", "share_of_atoms": 0.175, "formation_energy_eV_per_atom": -0.859, "structure_is_from": "Alexandria"}, {"formula": "YIr2", "space_group": "Fd-3m", "share_of_atoms": 0.075, "formation_energy_eV_per_atom": -0.872, "structure_is_from": "the Materials Project"}], "energy_above_that_mixture_meV_per_atom": 24}, "structure": {"cell": {"a": 3.317, "c": 14.146}, "sites": [["Y", "1a", 0, 0, 0], ["Y", "2g", 0, 0, 0.2526], ["Zr", "1b", 0, 0, 0.5], ["Ir", "2h", 0.5, 0.5, 0.1283], ["Ir", "2h", 0.5, 0.5, 0.3906]], "relaxed_in": "r²SCAN", "before_relaxation": {"source": "a calculated one from the Alexandria database", "space_group": "P4/mmm", "cell": {"a": 3.348, "c": 14.114}, "sites": [["Y", "1a", 0, 0, 0], ["Y", "2g", 0, 0, 0.2541], ["Zr", "1b", 0, 0, 0.5], ["Ir", "2h", 0.5, 0.5, 0.1285], ["Ir", "2h", 0.5, 0.5, 0.3899]]}}, "notes_on_the_results": {"notes": ["The relaxed crystal is itself among the listed phases, one from Alexandria.", "Weak moments appear on a coarse mesh of k-points, but not on the finest."]}, "run_times": {"relaxation_and_ground_state": ["The learned potential PET-MAD, first guess at the structure, which DFT may not use (8 atoms): 12 s on 4 vCPUs (AMD EPYC).", "Our DFT code, r²SCAN single point, 11 runs: from 9 s (8 atoms, 256 k-points, light settings) to 85 s (16 atoms, 128 k-points, spin-polarised, light settings) on 4 vCPUs (AMD EPYC), summing to 5.3 min.", "Our DFT code, r²SCAN single point (16 atoms, 128 k-points, spin-polarised, light settings): 16 s on 16 vCPUs (AMD EPYC).", "Our DFT code, r²SCAN relaxation, 2 runs (8 atoms, 256 k-points, spin-polarised, 5 steps): 15 to 19 s each on 16 vCPUs (AMD EPYC).", "Our DFT code, r²SCAN single point with band energies (8 atoms, 288 k-points, bands at 162 k-points): 9 s on 16 vCPUs (AMD EPYC).", "Our DFT code, r²SCAN single point with density of states (8 atoms, 144 k-points, 1,152-point k-mesh for the density of states): 18 s on 4 vCPUs (AMD EPYC).", "Our DFT code, r²SCAN+SOC single point with density of states (8 atoms, 144 k-points, 1,152-point k-mesh for the density of states): 14 s on 16 vCPUs (AMD EPYC).", "Together these used 43 vCPU-minutes."]}}